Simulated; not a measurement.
{"formula": "Nb14SnSb", "space_group": "Cmmm", "property": "orbital make-up of the electronic states", "method": {"name": "r²SCAN, with Löwdin's projections of the states", "program": "our DFT code", "known_error": "In our tests on 61 crystals, our DFT code and VASP agreed within 0.05 eV on a centre and 1 point on a share nine times in ten, but another choice of orbitals often changes a share by 10 to 60% of itself, and typically moves a centre by 0.1 eV, or by 0.3 for an early metal's d and 0.7 for a metal's p."}, "notes": ["Our DFT code projects the states on free atoms' orbitals, made orthogonal by Löwdin's method, and our own script averages over energy, so counts and shares are approximate.", "A shell's centre is the mean energy of the middle 80% of its filled states, over all its element's atoms, and its marks are the means around their 10% and 90% points. Its count includes its share of the bonds, so a formally empty shell has one too.", "Energies are from the Fermi level, and states are counted down to −17 eV. A shell may have gaps between its marks, so its centre is a mean and needn't be a level. Weight in a distant band can pull a mark far out, and the centre too.", "Densities of states are of both spins, and are converged to about 5%, except beside narrow peaks and in dips. Those at the Fermi level are averaged over about 0.1 eV, so beside a steep edge they take in its tail.", "The rest of the states lies in shells that aren't named, such as most elements' outer s, or in no orbital, as between the atoms. Most metals' empty p shells aren't projected on, so their neighbours' counts and shares take in part of that weight.", "These states are calculated without spin–orbit coupling, which would split Sb 5p and Sn 5p."], "structure": {"cell": {"a": 6.919, "b": 9.181, "c": 9.258}, "sites": [["Nb", "2a", 0, 0, 0], ["Nb", "2b", 0.5, 0, 0], ["Nb", "4e", 0.25, 0.25, 0], ["Nb", "4f", 0.25, 0.25, 0.5], ["Nb", "8n", 0, 0.2503, 0.2567], ["Nb", "8o", 0.249, 0, 0.2416], ["Sn", "2c", 0.5, 0, 0.5], ["Sb", "2d", 0, 0, 0.5]], "relaxed_in": "r²SCAN", "starting_structure": "a calculated one from the Alexandria database"}, "values": {"filled_shells": {"Nb 4d": {"electrons_per_atom": 4.3, "centre_eV": -1.75, "lower_mark_eV": -3.6, "upper_mark_eV": -0.4}, "Sn 5s": {"electrons_per_atom": 1.2, "centre_eV": -8.48, "lower_mark_eV": -9.1, "upper_mark_eV": -4.9}, "Sn 5p": {"electrons_per_atom": 2.8, "centre_eV": -3.38, "lower_mark_eV": -5.3, "upper_mark_eV": -1.0}, "Sb 5s": {"electrons_per_atom": 1.4, "centre_eV": -10.81, "lower_mark_eV": -11.3, "upper_mark_eV": -6.8}, "Sb 5p": {"electrons_per_atom": 3.3, "centre_eV": -4.31, "lower_mark_eV": -5.6, "upper_mark_eV": -1.6}}, "states_at_the_fermi_level_per_eV_per_atom": 0.86, "mean_states_per_eV_per_atom_in_ranges_from_the_fermi_level": {"−1.5 to 0 eV": 1.28, "−0.3 to 0 eV": 1.16, "0 to 0.3 eV": 0.79, "0 to 1.5 eV": 0.67}, "shares_at_the_fermi_level_percent": {"Nb 4d": 84, "Sn 5p": 2, "Sb 5p": 1, "the rest": 13}, "states_at_the_fermi_level_per_eV_per_atom_of_its_element": {"Nb 4d": 0.82, "Sn 5s": 0.037, "Sn 5p": 0.24, "Sb 5s": 0.034, "Sb 5p": 0.19}}, "ground_state": {"method": "r²SCAN", "program": "our DFT code", "energy_above_hull_meV_per_atom": 58, "magnetic_order": "none"}, "notes_on_the_results": {"notes": ["Within 1.5 eV of the Fermi level the density of states, per eV and atom and averaged over about 0.1 eV, is highest (1.49) at −1.30 eV. Within 1.5 eV of the Fermi level it is lowest (0.54) at the upper end of that range."]}, "run_times": {"this_property": ["Our DFT code, r²SCAN single point with density of states (16 atoms, 196 k-points, 1,008-point k-mesh for the density of states): 82 s on 16 vCPUs (Intel Xeon)."]}}